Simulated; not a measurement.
{"formula": "Zn4CoO5", "space_group": "P3m1", "property": "dielectric response", "method": {"name": "r²SCAN+U (U = 2.3 eV on Co) finite displacements for the vibrations and the Born charges, by forces and Berry phases, and PBEsol+U (U = 3.32 eV on Co) perturbation theory for the electronic permittivity, at 0 K, in its magnetic order and averaged over that order's domains", "program": "dft", "known_error": "In our tests on magnetic insulators, nearly all with a U, PBEsol's electronic permittivity on its own structures was typically 17% above the measured one (17 crystals, whose mean errors ran from 5 to 40%), and in CrN, where it stood in as it does here, both permittivities were about 35% above those of one measured film."}, "notes": ["The indices and the reflectance, at normal incidence, hold well below the gap and above the vibrations, and the polarisability is by Clausius and Mossotti's relation. A single permittivity is a mean over directions, and the single index and the reflectance follow from the mean electronic permittivity. The principal indices are listed lowest first, and the birefringence is their spread.", "Tensors have x along a and y in the plane of a and b, and a Born tensor is that of the atom at its site's listed position, with a row for each direction of the field. An element's sites are numbered in the structure's order.", "The listed frequencies are harmonic, at Γ and transverse, with each degenerate set given once. Stability away from Γ wasn't calculated.", "The static permittivity is for a cell that keeps its shape, so it leaves out any part from a piezoelectric strain.", "The remaining notes are on the crystal's structure and ground state.", "A non-collinear magnetic order, of which none was calculated, may be lower.", "In our tests on oxides, the gap in r²SCAN with a U missed measured ones by 0.5 eV on average, and was about as often too wide as too narrow.", "r²SCAN+U can choose the wrong magnetic order, or give one to a crystal that really has none."], "caution": "Some of these results are doubtful; see the notes after them.", "values": {"static_permittivity": 9.82, "electronic_permittivity": 5.25, "ionic_permittivity": 4.57, "refractive_index": 2.29, "principal_refractive_indices": [2.28, 2.297, 2.297], "birefringence": 0.018, "reflectance_below_the_gap": 0.154, "electronic_polarisability_Å3_per_formula_unit": 16.6, "static_permittivity_tensor": [[9.61, 0, 0], [0, 9.61, 0], [0, 0, 10.3]], "electronic_permittivity_tensor": [[5.28, 0, 0], [0, 5.28, 0], [0, 0, 5.2]], "born_charges_e": [{"site": "Zn1", "mean": 2.11, "tensor": [[2.08, 0, 0], [0, 2.08, 0], [0, 0, 2.16]]}, {"site": "Zn2", "mean": 2.12, "tensor": [[2.09, 0, 0], [0, 2.09, 0], [0, 0, 2.18]]}, {"site": "Zn3", "mean": 2.12, "tensor": [[2.1, 0, 0], [0, 2.1, 0], [0, 0, 2.17]]}, {"site": "Zn4", "mean": 2.11, "tensor": [[2.09, 0, 0], [0, 2.09, 0], [0, 0, 2.14]]}, {"site": "Zn5", "mean": 2.11, "tensor": [[2.09, 0, 0], [0, 2.09, 0], [0, 0, 2.14]]}, {"site": "Zn6", "mean": 2.11, "tensor": [[2.09, 0, 0], [0, 2.09, 0], [0, 0, 2.15]]}, {"site": "Zn7", "mean": 2.11, "tensor": [[2.09, 0, 0], [0, 2.09, 0], [0, 0, 2.13]]}, {"site": "Zn8", "mean": 2.11, "tensor": [[2.09, 0, 0], [0, 2.09, 0], [0, 0, 2.15]]}, {"site": "Co1", "mean": 2.06, "tensor": [[2.08, 0, 0], [0, 2.08, 0], [0, 0, 2.03]]}, {"site": "Co2", "mean": 2.06, "tensor": [[2.08, 0, 0], [0, 2.08, 0], [0, 0, 2.02]]}, {"site": "O1", "mean": -2.08, "tensor": [[-2.12, 0, 0], [0, -2.12, 0], [0, 0, -2.0]]}, {"site": "O2", "mean": -2.09, "tensor": [[-2.12, 0, 0], [0, -2.12, 0], [0, 0, -2.01]]}, {"site": "O3", "mean": -2.11, "tensor": [[-2.09, 0, 0], [0, -2.09, 0], [0, 0, -2.16]]}, {"site": "O4", "mean": -2.11, "tensor": [[-2.09, 0, 0], [0, -2.09, 0], [0, 0, -2.13]]}, {"site": "O5", "mean": -2.11, "tensor": [[-2.09, 0, 0], [0, -2.09, 0], [0, 0, -2.15]]}, {"site": "O6", "mean": -2.1, "tensor": [[-2.05, 0, 0], [0, -2.05, 0], [0, 0, -2.21]]}, {"site": "O7", "mean": -2.1, "tensor": [[-2.05, 0, 0], [0, -2.05, 0], [0, 0, -2.19]]}, {"site": "O8", "mean": -2.11, "tensor": [[-2.09, 0, 0], [0, -2.09, 0], [0, 0, -2.14]]}, {"site": "O9", "mean": -2.11, "tensor": [[-2.09, 0, 0], [0, -2.09, 0], [0, 0, -2.14]]}, {"site": "O10", "mean": -2.11, "tensor": [[-2.09, 0, 0], [0, -2.09, 0], [0, 0, -2.16]]}], "infrared_active_frequencies_cm-1": [31, 32, 57, 60, 77, 78, 81, 82, 88, 89, 92, 153, 156, 210, 215, 248, 249, 262, 383, 399, 402, 406, 408, 412, 419, 424, 428, 449, 450, 541, 543, 544, 548, 549, 553, 555, 563, 567], "permittivity_that_each_adds": [0.0, 0.0, 0.0, 0.0, 0.0, 0.0, 0.0, 0.0, 0.01, 0.0, 0.0, 0.0, 0.0, 0.0, 0.0, 0.0, 0.01, 0.02, 1.65, 2.06, 0.01, 0.28, 0.24, 0.0, 0.02, 0.0, 0.0, 0.03, 0.23, 0.0, 0.0, 0.0, 0.0, 0.0, 0.0, 0.0, 0.0, 0.0], "other_optical_frequencies_cm-1": [], "highest_polar_longitudinal_frequency_cm-1": 567}, "structure": {"cell": {"a": 3.238, "c": 26.08}, "sites": [["Zn", "1a", 0, 0, 0], ["Zn", "1a", 0, 0, 0.2006], ["Zn", "1a", 0, 0, 0.4012], ["Zn", "1a", 0, 0, 0.6008], ["Zn", "1a", 0, 0, 0.8004], ["Zn", "1b", "1/3", "2/3", 0.501], ["Zn", "1b", "1/3", "2/3", 0.7006], ["Zn", "1b", "1/3", "2/3", 0.9002], ["Co", "1b", "1/3", "2/3", 0.1001], ["Co", "1b", "1/3", "2/3", 0.3008], ["O", "1a", 0, 0, 0.0757], ["O", "1a", 0, 0, 0.2764], ["O", "1a", 0, 0, 0.4772], ["O", "1a", 0, 0, 0.6767], ["O", "1a", 0, 0, 0.8763], ["O", "1b", "1/3", "2/3", 0.1767], ["O", "1b", "1/3", "2/3", 0.3774], ["O", "1b", "1/3", "2/3", 0.577], ["O", "1b", "1/3", "2/3", 0.7765], ["O", "1b", "1/3", "2/3", 0.9761]], "relaxed_in": "r²SCAN+U (U = 2.3 eV on Co)", "starting_structure": "a calculated one from the Materials Project"}, "ground_state": {"method": "r²SCAN+U", "program": "dft", "energy_above_hull_meV_per_atom": 2, "magnetic_order": "antiferromagnetic"}, "notes_on_the_results": {"notes": ["Perturbation theory here doesn't take r²SCAN with spin, so the electronic permittivity is PBEsol+U's, on the same structure. HSE06 gave no electronic permittivity. One of its runs stopped before its end. So PBEsol stood in for HSE06, with a U of 3.32 eV on Co. In our tests PBEsol+U's value was 8 to 34% above HSE06's in seven magnets, and 81% in one with a narrow gap, so it doesn't compare well with another crystal's in HSE06.", "Of the 4.57 that the ions add to the mean permittivity, 2.06 comes from the vibration at 399 cm⁻¹ (kinetic energy 81% O and 19% Zn) and 1.65 from that at 383 cm⁻¹ (79% O and 14% Zn). The polar vibrations' mean frequency, weighted by what each adds and taken over inverse squares, is 396 cm⁻¹. That leaves out those under 383 cm⁻¹, which together add only 0.05.", "The lowest optical vibration's kinetic energy is 70% Zn, 19% O and 11% Co, and the highest one's 83% O and 13% Co.", "With so narrow a gap the electronic permittivity can be far off.", "A comparison in PBEsol, with a U of 3.32 eV on Co, on the crystal relaxed again, gave no result. This cell's response would need more memory than we allow. That relaxation, and any run in PBEsol with phonons or Berry phases, count in this record's times, but not in its values.", "The remaining notes are on the crystal's structure and ground state.", "In its magnetic order, a distortion shifts atoms by up to 0.01 Å, which is averaged out in the structure that is given."]}, "run_times": {"this_property": ["r²SCAN+U finite-difference Γ-point phonons with their ground state (80 atoms, 24 k-points, spin-polarised): 3.2 h on 16 vCPUs (AMD EPYC).", "r²SCAN+U single point with Berry-phase polarisation, 121 runs (80 atoms, 84 k-points, spin-polarised): 2.9 to 11 min each on 16 vCPUs (AMD EPYC), summing to 15 h.", "HSE06 single point, unfinished (80 atoms, 12 k-points, spin-polarised): 20 h on 16 vCPUs (AMD EPYC).", "PBEsol+U single point, 5 runs (80 atoms, spin-polarised): from 28 s (12 k-points) to 2.8 min (96 k-points) on 16 vCPUs (AMD EPYC), summing to 7.1 min.", "PBEsol+U search for the lowest filling of the orbitals (80 atoms, 9 k-points, spin-polarised, light settings): 4.9 min on 16 vCPUs (AMD EPYC).", "PBEsol+U single point with band energies, 4 runs (80 atoms, 40 k-points, spin-polarised): from 2.0 min (bands at 15 k-points) to 4.4 min (bands at 62 k-points) on 16 vCPUs (AMD EPYC), summing to 11 min.", "PBEsol+U DFPT permittivity and Born charges with their ground state (80 atoms, 40 k-points, spin-polarised): 3.0 h on 32 vCPUs (Intel Xeon).", "PBEsol+U relaxation (80 atoms, 24 k-points, spin-polarised, 5 steps): 2.1 min on 16 vCPUs (AMD EPYC).", "PBEsol+U DFPT Γ-point phonons, permittivity and Born charges with their ground state, out of memory (80 atoms, 40 k-points, spin-polarised): 19 min on 16 vCPUs (AMD EPYC).", "Together these used 728 vCPU-hours."]}}